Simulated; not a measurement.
{"fragment": "PhEt", "formula": "C8H10", "abbreviations": {"PhEt": "ethylbenzene, C8H10"}, "face": "Mo(110)", "about": "Part of a network of reactions for the thermal atomic layer deposition of Mo on itself. The slab was cut from the crystal at rev-vdW-DF2's lattice (a = 3.149 Å), and is 6.7 Å thick, with its lowest 50% of atoms held. In rev-vdW-DF2's tests of this slab with Cl, CO and an adatom, a finer k-mesh than the energies' moved an energy of adsorption by up to 0.03 eV (1.5%), a wider cell (where the site was the same) by 0.02 eV (0.8%), and more held layers by 0.02 eV (0.9%), where the percentages are of those energies' mean size. ", "method": "Plane-wave PAW DFT. rev-vdW-DF2 made the structures and vibrations, from starts that learned potentials proposed, and r²SCAN+rVV10, optB88-vdW and RPBE are single points on those structures. optB88-vdW is close kin to rev-vdW-DF2, so their agreement shows little, and RPBE has no dispersion, so it binds large fragments too weakly. A star marks what is adsorbed. Each fragment is alone in its cell on a clean face, where a film that grows is crowded and rough. Energies are electronic, with no zero-point energy unless they say so. The slab is Mo64, with its lowest 32 atoms held, in a cell of 1.12 nm² by 25 Å, with a dipole correction. Its k-mesh is 2×2 shifted for structures and 3×3 for energies, which are extrapolated from a Gaussian smearing of 0.2 eV. Each energy had a search for lower electronic states. rev-vdW-DF2's also tested for a magnet, and the other methods have spin only where it found one. Free molecules and solids were relaxed in rev-vdW-DF2 too, in cells and meshes of their own, and each method has one cutoff for them and the slab. Atoms count as bonded within 1.22 times the sum of their covalent radii plus 0.1 Å, and hollows of different stacking aren't told apart. Wavenumbers are with the slab held still, so by the reduced mass the stretch of a bond to one of its atoms is too low, by up to about half where that atom is much the lighter.", "search": "The learned potential PET-MAD relaxed 64 starts, which were made by docking it at random sites. It then tried 32 changes to the lowest. Another learned potential relaxed 96 more starts. DFT relaxed 5 of the proposed structures.", "known_errors": ["Against 9 binding energies of H, O and small molecules on Ru, Rh and Ir, derived from measurements, the mean absolute error was 0.33 eV (29% of the mean size) in rev-vdW-DF2, 0.49 (43%) in r²SCAN+rVV10, 0.33 (29%) in optB88-vdW and 0.29 (25%) in RPBE. In rev-vdW-DF2, all of them were too strong. RPBE's error is mostly that of NH₃ and two alkanes, which it binds too weakly or not at all. In rev-vdW-DF2, 7 differences between them of over 0.2 eV (0.61 on average) were 25% off, and 100% had the right sign. So rev-vdW-DF2 missed our pass mark (0.2 eV and 25%, with differences under 50% off and 85% right in sign). Trends between faces are barely tested. No measured case had a halogen, a precursor or a large ligand, or was on Mo or a compound.", "A random 75 early fragments were searched again, about three times as hard and from another seed. In rev-vdW-DF2 that found a state over 0.1 eV lower (3% of a mean formation energy) in 6 of them, by at most 0.8 eV. The larger ones among them had had about 50 to 65 starts on PET-MAD, where later ones have 112."], "first_starts_that_became_something_else_on_PET-MAD": {"cyclo[C(CH2CH3)CHCCHCHCH]* + H*": 3, "cyclo[C(CH2CH3)CHCHCCHCH]* + H*": 1, "cyclo[C(CH2CH3)CCHCHCHCH]* + H*": 1, "[CH3][CH2][C]12[CH]3[C][C][CH]1[CH]32* + 2 H*": 1}, "adsorption_energy_eV": {"reaction": "PhEt(g) → PhEt*", "rev-vdW-DF2": -2.65, "r²SCAN+rVV10": -2.95, "optB88-vdW": -2.48, "RPBE": -0.8, "range": "2.15 eV, 97% of their mean size (0.47 eV without RPBE)", "signs": "agree"}, "formation_energy_eV": {"reaction": "8 CH4(g) → PhEt* + 11 H2(g)", "rev-vdW-DF2": 4.85, "r²SCAN+rVV10": 5.63, "optB88-vdW": 4.94, "RPBE": 7.68, "range": "2.83 eV, 49% of their mean size (0.78 eV without RPBE)", "signs": "agree"}, "desorption": {"about": "Whole, by detailed balance with an ideal gas, assuming that every collision sticks with no barrier, on 15 sites a nm². It may react sooner. The adsorbate's atoms vibrate harmonically on a rigid slab, with imaginary modes and those under 50 cm⁻¹ raised to that, which understates the entropy of what is loosely bound.", "°C": [200, 300, 400], "rev-vdW-DF2_zero_point_change_on_adsorbing_eV": -0.11, "free_energy_of_adsorption_at_10_Pa_eV": {"rev-vdW-DF2": [-1.34, -1.05, -0.77], "r²SCAN+rVV10": [-1.64, -1.35, -1.07], "optB88-vdW": [-1.17, -0.88, -0.6], "RPBE": [0.5, 0.79, 1.07]}, "log10_rate_constant_per_s": {"rev-vdW-DF2": [-10.4, -5.4, -2.0], "r²SCAN+rVV10": [-13.6, -8.0, -4.2], "optB88-vdW": [-8.6, -3.9, -0.7], "RPBE": [9.3, 10.8, 11.8], "range": [22.9, 18.8, 16.0], "range_without_RPBE": [5.0, 4.1, 3.5]}}, "in_rev-vdW-DF2": {"bonded": "C to 1 Mo (×3); C to 3 Mo; C to 2 Mo (×2)", "bonds_to_the_slab_Å": {"C8–Mo(s)": [2.2], "C9–Mo(s)": [2.45, 2.56, 2.66], "C11–Mo(s)": [2.23], "C13–Mo(s)": [2.57, 2.65], "C15–Mo(s)": [2.2], "C17–Mo(s)": [2.5, 2.65]}, "own_bonds_Å": {"C1–C5": 1.53, "C5–C8": 1.51, "C8–C9": 1.47, "C9–C11": 1.47, "C11–C13": 1.43, "C13–C15": 1.45, "C8–C17": 1.44, "C15–C17": 1.46}, "bader_charge_e": -0.95, "bader_charges_e": {"C1": 0.03, "C5": 0.06, "C8": -0.15, "C9": -0.27, "C11": -0.18, "C13": -0.16, "C15": -0.2, "C17": -0.19}, "work_function_eV": {"clean": 4.84, "with_it": 4.02}, "d_band_centre_of_the_bonded_atoms_when_clean_eV": -0.21, "largest_move_of_a_slab_atom_Å": 0.15, "wavenumbers_cm-1": "50 55 113 126 141 207 209 233 270 310 352 475 481 533 534 627 667 701 711 768 855 857 865 887 929 938 979 1027 1030 1062 1098 1119 1196 1239 1281 1297 1309 1344 1351 1359 1392 1399 1442 1446 2769 2813 2923 2937 2967 3006 3011 3026 3064 3067", "poses_and_their_eV_above_it_on_the_structures_mesh": [["C to 1 Mo (×3); C to 3 Mo; C to 2 Mo (×2)", 0.0], ["C to 1 Mo (×3); C to 2 Mo (×2); C to 3 Mo", 0.0], ["H to 1 Mo; C to 1 Mo (×4); C to 3 Mo; C to 2 Mo", 0.01], ["C to 1 Mo (×2); C to 2 Mo (×4)", 0.17]], "structure_Å": "C1 0.00 0.00 4.54; H2 0.74 -0.68 4.98; H3 -1.00 -0.44 4.68; H4 0.04 0.95 5.09; C5 0.29 0.22 3.05; H6 1.28 0.70 2.92; H7 -0.46 0.94 2.63; C8 0.25 -1.06 2.25; C9 -1.04 -1.71 1.98; H10 -1.93 -1.09 2.24; C11 -1.22 -3.14 2.26; H12 -2.14 -3.49 2.72; C13 -0.05 -3.96 2.29; H14 -0.15 -4.99 2.65; C15 1.28 -3.38 2.32; H16 2.08 -3.94 2.81; C17 1.40 -1.93 2.21; H18 2.36 -1.50 2.55; Mo(s) 0.51 -1.00 0.07; Mo(s) -2.28 -0.93 0.01; Mo(s) -1.28 -3.56 0.08; Mo(s) 1.45 -3.58 0.14"}, "run_times": ["a search for a fragment's poses with the learned potential PET-MAD (82 atoms): 211 s on 16 vCPUs (AMD EPYC).", "relaxations with a learned potential, and not DFT (82 atoms): 22 s on one shared H100.", "rev-vdW-DF2 relaxation of a slab, 6 runs (64 to 82 atoms): 29 to 221 s each on 16 vCPUs (AMD EPYC).", "rev-vdW-DF2 single point on a slab, with a search for lower electronic states, 3 runs (64 to 82 atoms): 20 to 294 s each on 16 vCPUs (AMD EPYC).", "r²SCAN+rVV10 single point on a slab, with a search for lower electronic states, 2 runs (64 to 82 atoms): 137 to 166 s each on 16 vCPUs (AMD EPYC).", "optB88-vdW single point on a slab, with a search for lower electronic states, 2 runs (64 to 82 atoms): 41 s each on 16 vCPUs (AMD EPYC).", "RPBE single point on a slab, with a search for lower electronic states, 2 runs (64 to 82 atoms): 38 to 45 s each on 16 vCPUs (AMD EPYC).", "rev-vdW-DF2 force constants of an adsorbate by finite differences in the DFT code, 3 runs (82 atoms): 467 to 654 s each on 16 vCPUs (AMD EPYC)."]}